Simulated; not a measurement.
{"property": "adsorption energy beyond DFT", "adsorbate": "NH3", "adsorbate_name": "ammonia", "adsorbate_formula": "H3N", "surface": "bare Pt(111)", "series": ["Adsorption of the hydrides of C, N, O and F on bare Pt(111), changing the element", "Adsorption of NHx on bare Pt(111), changing the number of H", "Adsorption of NH3 on the close-packed faces of bare metals, changing the metal"], "definition": "The energy of the slab with one adsorbate, less those of the relaxed clean slab and the free adsorbate, so that a negative one means binding. It has no zero-point, thermal or spin–orbit term.", "slab": "The slab was cut from the bulk crystal, with 4 atomic layers. The lowest 2 are held at the bulk's places. Its cell has 64 Pt, and one adsorbate on one side, which is 0.94 per nm².", "structures": "A value beyond DFT is from single points on r²SCAN+rVV10's lattice and structures, and not at its own minimum. The structure with the adsorbate is the lowest found in which it stays whole, from poses that learned potentials proposed. Its N is bonded to 1 Pt of the surface.", "methods": {"RPA": "Exact exchange and the RPA's correlation on PBEsol's orbitals, with PAW, cutoffs of 570 eV for the orbitals and 200 eV for the response, and the DFT code's own corrections for that cutoff and for the mesh. It takes the whole slab, without spin, in a cell 22 Å high, with a shifted 2×2 mesh, and the free adsorbate in a box. The slab has Fermi–Dirac smearing of 0.1 eV.", "the functionals": "Plane-wave PAW DFT, with a dipole correction and Gaussian smearing of 0.2 eV, extrapolated to none. r²SCAN+rVV10 relaxed the slabs at a cutoff of 570 eV with a Γ-centred 3×3 mesh. rev-vdW-DF2, vdW-DF2 and RPBE each relaxed the lowest structure and its references again, with no search of its own (so a looser form may be lower in it) and with the slab scaled to its own lattice, at 510 eV (570 for vdW-DF2). The free adsorbate is in a box, at Γ with 0.01 eV of smearing. The DFT code's cutoffs are the middle of a smooth edge, and its single points have its search for lower electronic states. The slab's runs have no spin."}, "known_errors": {"beyond DFT": "Against 16 measured energies of NH₃ and small organic molecules on Cu, Ag, Au and Pt, RPA erred by 0.12 eV (18%) on average, and missed our marks for changes between like cases; r²SCAN+rVV10 erred by 0.22 eV (31%) in the same cases. In tests of convergence alone, a finer mesh or a higher response cutoff moved the RPA by 0.01 eV (1%) on average.", "the functionals": "Against 16 measured energies of NH₃ and small organic molecules on Cu, Ag, Au and Pt, r²SCAN+rVV10 failed our check. It missed them by 0.22 eV on average (31% of their mean), always binding too strongly, and changes between like cases by 0.22 eV (42%). The other methods' errors in the energies were 11% in rev-vdW-DF2, 34% in vdW-DF2 and 55% in RPBE (4 cases). Against the RPA on its own structures, on Cu, Ru, Mo and TiN, r²SCAN+rVV10 bound molecules more strongly by 0.42 eV on average (44%, in 38 cases), and atoms and radicals by 0.45 eV (12%, in 17). rev-vdW-DF2 did so by 21% and 13%. In 70 random cases, two searches that were at least as thorough as this one differed by over 0.05 eV in five (by up to 1.2 eV, or about 50%), and in a sixth only one of them found a minimum with the molecule whole. So a lower structure is missed in a few per cent or more. In 25 cases, 1.3 to 2 times the area moved the energy by 0.02 eV on average (1%), and 0.19 at most. On ten metallic faces two more held layers moved CO's and O's energies by 0.06 eV on average (2%), and by 0.13 at most."}, "notes": ["The energies here count from the unsheared slab, with the crystal's own stacking."], "adsorption_energy_eV": {"RPA": -1.11, "r²SCAN+rVV10": -1.31, "rev-vdW-DF2": -1.16, "vdW-DF2": -0.87, "RPBE": -0.65}, "agreement": "All the methods agree on the sign.", "structure": {"about": "In Å, from the slab's nearest atom, with z along the outward normal.", "cell_ang": [[11.102, 0.0, 0.0], [-5.551, 9.615, 0.0], [0.0, 0.0, 24.0]], "adsorbate": ["N 0.00 0.00 2.10", "H -0.86 0.42 2.43", "H 0.07 -0.96 2.43", "H 0.79 0.54 2.43"], "nearest_atoms_of_the_slab": ["Pt 0.00 0.00 0.00", "Pt -2.80 0.00 -0.10", "Pt 1.40 -2.43 -0.10", "Pt 1.40 2.43 -0.10", "Pt -1.40 -2.43 -0.10", "Pt -1.40 2.43 -0.10", "Pt 2.80 0.00 -0.10", "Pt -4.17 2.40 -0.09", "Pt 0.00 -4.81 -0.09", "Pt 4.17 2.40 -0.09"]}, "run_times": ["the RPA on PBEsol's orbitals, in the DFT code, 2 runs (64 to 68 atoms): 173 to 180 s each on one H200.", "the RPA on PBEsol's orbitals, for the free adsorbate, in the DFT code (4 atoms): 13 s on one H100."]}